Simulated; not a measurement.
{"formula": "BN", "space_group": "Fmm2", "property": "a calculation that gave no result", "of": {"calculation": "band gap's change with temperature"}, "method": {"name": "the non-adiabatic theory of Allen, Heine and Cardona, with r²SCAN's electrons and harmonic phonons from displaced atoms in a supercell", "program": "VASP 6.6.1, and our DFT code for the ground state and the response to a field"}, "notes": ["The remaining notes are on the crystal's structure and ground state.", "The gap in r²SCAN+rVV10 is typically 20 to 30% too narrow, by our tests."], "structure": {"cell": {"a": 2.502, "b": 6.586, "c": 4.327}, "sites": [["B", "4a", 0, 0, 0], ["N", "4a", 0, 0, 0.3335]], "relaxed_in": "r²SCAN+rVV10", "starting_structure": "a calculated one from the Materials Project"}, "ground_state": {"method": "r²SCAN+rVV10", "program": "our DFT code", "energy_above_hull_meV_per_atom": 0, "magnetic_order": "none"}, "notes_on_the_results": {"notes": ["In r²SCAN it has an imaginary phonon, of 5i meV, away from Γ, so there are no harmonic vibrations to average over. So soft a mode depends on the functional and the meshes, and needn't mean that the crystal distorts.", "The vibrations are calculated without rVV10, in the cell that was relaxed with it, so this may come from the calculation and not from the crystal."]}, "run_times": {"this_calculation": ["Our DFT code, r²SCAN single point (2 atoms, 480 k-points): 3 s on 4 vCPUs (AMD EPYC).", "Our DFT code, r²SCAN DFPT permittivity and Born charges with their ground state (2 atoms, 480 k-points, 2,240-point k-mesh for the field's response in a reduced basis): 49 s on 4 vCPUs (AMD EPYC).", "The learned potential PET-OMAD, relaxation, and quasi-harmonic phonons in supercells (2-atom unit cell): 27 s on 4 vCPUs (AMD EPYC)."]}}